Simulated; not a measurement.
{"formula": "RbNaAuAs", "space_group": "P2_1/m", "property": "spin–orbit splittings at the band edges", "method": {"name": "r²SCAN with spin–orbit coupling", "program": "dft", "known_error": "In our tests on 11 semiconductors with no atom heavier than tellurium, r²SCAN's split-off energies were typically 5% under the measured ones (in Carrier and Wei, arXiv:cond-mat/0403409), while its gaps are usually too narrow, and its spin splittings have had only one test against measurement (Sakano et al., arXiv:1205.3005)."}, "notes": ["The bands, and so the gap, were made self-consistent with spin–orbit coupling, with no atom moved.", "The crystal has an inversion, which with time reversal keeps every level twofold, so no band's spins are split.", "Coordinates of k are in the reciprocal axes of the conventional cell.", "The remaining notes are on the crystal's structure and ground state.", "With spin–orbit coupling a gap in r²SCAN+rVV10 is usually too narrow, so it needn't be nearer the real one than the gap without."], "caution": "The crystal's structure or ground state is in some doubt; see the notes after the results.", "values": {"r²SCAN_gap_without_the_coupling_eV": 0.77, "r²SCAN_gap_with_the_coupling_eV": 0.62, "valence_top_at": "zone-boundary point k = (0, 0, 0.5)", "conduction_bottom_at": "Γ", "valence_spin_splitting_meV": 0, "valence_spin_splitting_coefficient_α_eV_Å": 0, "conduction_spin_splitting_meV": 0, "conduction_spin_splitting_coefficient_α_eV_Å": 0}, "structure": {"cell": {"a": 5.86, "b": 5.835, "c": 6.586, "beta": 105.74}, "sites": [["Rb", "2e", 0.4469, 0.25, 0.8282], ["Na", "2e", 0.8245, 0.25, 0.5185], ["Au", "2a", 0, 0, 0], ["As", "2e", 0.2249, 0.25, 0.2983]], "relaxed_in": "r²SCAN+rVV10", "starting_structure": "a calculated one from the Open Quantum Materials Database"}, "ground_state": {"method": "r²SCAN+rVV10", "program": "dft", "energy_above_hull_meV_per_atom": 32, "magnetic_order": "none"}, "notes_on_the_results": {"notes": ["Without the coupling, neither edge is a threefold level that lies clear of the other bands, so no split-off energy is given.", "The remaining notes are on the crystal's structure and ground state.", "At its size, the gap in r²SCAN+rVV10 is typically 20 to 40% too narrow, by our tests, and can be under half the real one."]}, "run_times": {"this_property": ["r²SCAN single point, 2 runs (8 atoms): 9 s (40 k-points) and 38 s (200 k-points) on 4 vCPUs (Intel Xeon).", "r²SCAN single point with band energies (8 atoms, 120 k-points, bands at 176 k-points): 11 s on 16 vCPUs (Intel Xeon).", "r²SCAN single point with band energies, 2 runs (8 atoms, 120 k-points): 11 s (bands at 9 k-points) and 14 s (bands at 20 k-points) on 4 vCPUs (Intel Xeon).", "r²SCAN+SOC single point with band energies (8 atoms, 72 k-points, with a search for the band edges over many further k-points): 20 s on 16 vCPUs (Intel Xeon).", "Together these used 13 vCPU-minutes."]}}